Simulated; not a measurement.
{"formula": "Rb2EuBr5", "space_group": "Pnma", "property": "relaxed structure and formation energy", "method": {"name": "r²SCAN+rVV10", "program": "dft"}, "notes": ["A learned potential took the relaxation's first steps, and DFT finished it. No distortion of lower symmetry was looked for, except any that an order of spins or orbitals brings, so the crystal may be unstable against one.", "The hull is built from a list of measured and predicted phases of these elements, in the same method. Most of those were relaxed by a learned potential and then loosely by DFT, which in a few left the potential's cell as it was.", "A label such as Br1 counts that element's sites, in the structure's order.", "The formation energy is relative to bcc Rb, distorted bcc Eu (antiferromagnetic in r²SCAN+rVV10) and solid Br₂.", "Our list of phases has no other structure of this formula, so none was compared.", "r²SCAN puts Eu's filled 4f levels too high, which narrows the gap of a compound of divalent Eu or closes it, and its volume can be 5% too small. It also binds trivalent Eu too weakly, by about 0.6 eV for each Eu atom beyond its usual error, in our test against measurement.", "Beside the open 4f shell of trivalent Ce, Eu or Yb, the gap in r²SCAN+rVV10 usually opens at the 4f levels, and was 4 to 8 times too narrow in our tests on five oxides.", "r²SCAN+rVV10 can choose the wrong magnetic order, or give one to a crystal that really has none."], "caution": "Some of these results are doubtful; see the notes after them.", "structure": {"cell": {"a": 13.44, "b": 9.4, "c": 8.402}, "sites": [["Rb", "8d", 0.1689, 0.0091, 0.0742], ["Eu", "4c", 0.0044, 0.25, 0.5655], ["Br", "4c", 0.0073, 0.25, 0.9207], ["Br", "4c", 0.1882, 0.25, 0.3903], ["Br", "4c", 0.2949, 0.25, 0.8529], ["Br", "8d", 0.0712, 0.5423, 0.6724]], "relaxed_in": "r²SCAN+rVV10", "before_relaxation": {"source": "a guess, made by putting other elements into another crystal's structure, and relaxing or resizing it with learned potentials", "space_group": "Pnma", "cell": {"a": 13.788, "b": 9.341, "c": 8.695}, "sites": [["Rb", "8d", 0.1679, 0.0089, 0.0713], ["Eu", "4c", 0.0038, 0.25, 0.5649], ["Br", "4c", 0.0096, 0.25, 0.9128], ["Br", "4c", 0.1861, 0.25, 0.3946], ["Br", "4c", 0.299, 0.25, 0.8478], ["Br", "8d", 0.0707, 0.5449, 0.6695]]}}, "values": {"formation_energy_eV_per_atom": -1.977, "energy_above_hull_meV_per_atom": 0, "cohesive_energy_eV_per_atom": 3.41, "band_gap_eV": 0.15, "gap_is_direct": true, "least_direct_gap_eV": 0.15, "density_g_per_cm3": 4.52, "volume_Å3_per_atom": 33.17, "magnetic_order": "ferromagnetic", "kind_of_order_is_decided_in_this_method": false, "net_moment_μB_per_formula_unit": 6.0, "dimensions_of_bonding": 3, "is_polar": false, "nearest_neighbours_Å": {"Eu–Br": 2.88, "Rb–Br": 3.38}, "neighbours": {"Rb": "9 Br at 3.38 to 3.88 Å", "Eu": "7 Br at 2.88 to 3.03 Å", "Br1": "1 Eu at 2.98 Å and 4 Rb (2 at 3.39 and 2 at 3.40 Å)", "Br2": "1 Eu at 2.88 Å and 4 Rb (2 at 3.46 and 2 at 3.50 Å)", "Br3": "1 Eu at 2.90 Å and 4 Rb (2 at 3.38 and 2 at 3.41 Å)", "Br4": "2 Eu at 2.97 and 3.03 Å (107° apart) and 3 Rb (1 at 3.60, 1 at 3.65 and 1 at 3.88 Å)"}, "lowest_mixture_of_other_formulas": [{"formula": "RbEu2Br6", "space_group": "P-31m", "share_of_atoms": 0.562, "formation_energy_eV_per_atom": -2.107, "structure_is_by_analogy": true}, {"formula": "RbBr", "space_group": "Pm-3m", "share_of_atoms": 0.312, "formation_energy_eV_per_atom": -1.985, "structure_is_from": "the Materials Project"}, {"formula": "RbBr3", "space_group": "Pnma", "share_of_atoms": 0.125, "formation_energy_eV_per_atom": -1.063, "structure_is_by_analogy": true}], "energy_above_that_mixture_meV_per_atom": -39}, "notes_on_the_results": {"notes": ["Through its 7 Br, Eu shares edges with 2 Eu. That count leaves out Rb.", "The RbBr in the mixture lies 3 meV per atom below its usual form, which is in space group Fm-3m (COD 9009737).", "The relaxed crystal is itself among the listed phases, one built by analogy with a form of Rb₂SmBr₅.", "Its Eu has a moment of about 6 μB, which marks it as trivalent, or nearly so. The real trivalent ion has no moment in its ground state, since its orbital moment, which is left out here, cancels its spin. r²SCAN+rVV10 also puts its one empty majority-spin 4f level at or just above the Fermi level, which closes any real gap or makes it far too narrow.", "The magnetic order is undecided, since the lowest states are too close to rank with confidence.", "The band gap is direct, at Γ. Both edges of the gap belong to the majority spin. The conduction bands are as low at the zone-boundary point k = (0.5, 0, 0), to within 0.01 eV. Here k is in the reciprocal axes of the conventional cell."], "on_the_method": {"known_error": "On compounds with a large volume per atom in our tests, it missed measured formation enthalpies by 0.06 eV per atom and volumes by 1.7% on average. Its competing phases and elements may have used any of our builds. Put on one zero, their energies agreed within 0.13 meV per atom in nine of ten, but about one magnetic run in fifty ended in another state."}}, "run_times": {"relaxation_and_ground_state": ["The learned potential PET-OMat, first guess at the structure, which DFT may not use (32 atoms): 8 s on 4 vCPUs (Intel Xeon).", "r²SCAN+rVV10 single point, 18 runs (spin-polarised): from 17 s (32 atoms, 18 k-points, light settings) to 4.0 min (64 atoms, 32 k-points) on 16 vCPUs, summing to 19 min.", "r²SCAN+rVV10 relaxation (32 atoms, 36 k-points, spin-polarised, 6 steps): 2.4 min on 16 vCPUs (Intel Xeon).", "r²SCAN+rVV10 single point with band energies, 2 runs (32 atoms, 64 k-points, spin-polarised): 73 s (bands at 15 k-points) and 2.0 min (bands at 58 k-points) on 16 vCPUs (Intel Xeon).", "Together these used 6.6 vCPU-hours."]}}